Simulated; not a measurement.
{"formula": "CaPd2Au10", "space_group": "Fmmm", "property": "orbital make-up of the electronic states", "method": {"name": "r²SCAN, with Löwdin's projections of the states", "program": "our DFT code", "known_error": "In our tests on 61 crystals, our DFT code and VASP agreed within 0.05 eV on a centre and 1 point on a share nine times in ten, but another choice of orbitals often changes a share by 10 to 60% of itself, and typically moves a centre by 0.1 eV, or by 0.3 for an early metal's d and 0.7 for a metal's p."}, "notes": ["Our DFT code projects the states on free atoms' orbitals, made orthogonal by Löwdin's method, and our own script averages over energy, so counts and shares are approximate.", "A shell's centre is the mean energy of the middle 80% of its filled states, over all its element's atoms, and its marks are the means around their 10% and 90% points. Its count includes its share of the bonds, so a formally empty shell has one too.", "Energies are from the Fermi level, and states are counted down to −12 eV. A shell may have gaps between its marks, so its centre is a mean and needn't be a level. Weight in a distant band can pull a mark far out, and the centre too.", "Densities of states are of both spins, and are converged to about 5%, except beside narrow peaks and in dips. Those at the Fermi level are averaged over about 0.1 eV, so beside a steep edge they take in its tail.", "The empty d shell of Ca is projected on for the shares, and not for the counts.", "The d shell of Ca is wide enough to take in part of the neighbours' states, so its weight at the Fermi level can be too high.", "These states are calculated without spin–orbit coupling, which would split Au 5d."], "caution": "Some of these results are doubtful; see the notes after them.", "values": {"filled_shells": {"Pd 4d": {"electrons_per_atom": 9.4, "centre_eV": -2.46, "lower_mark_eV": -5.1, "upper_mark_eV": -0.9}, "Au 5d": {"electrons_per_atom": 9.8, "centre_eV": -4.11, "lower_mark_eV": -6.0, "upper_mark_eV": -2.1}}, "states_at_the_fermi_level_per_eV_per_atom": 0.29, "mean_states_per_eV_per_atom_in_ranges_from_the_fermi_level": {"−1.5 to 0 eV": 0.58, "−0.3 to 0 eV": 0.3, "0 to 0.3 eV": 0.28, "0 to 1.5 eV": 0.28}, "shares_at_the_fermi_level_percent": {"Au 5d": 22, "Pd 4d": 17, "Ca 3d": 4, "the rest": 57}, "states_at_the_fermi_level_per_eV_per_atom_of_its_element": {"Ca 3d": 0.15, "Pd 4d": 0.32, "Au 5d": 0.085}}, "structure": {"cell": {"a": 5.685, "b": 12.989, "c": 13.167}, "sites": [["Ca", "4a", 0, 0, 0], ["Pd", "8e", 0.25, 0.25, 0], ["Au", "8d", 0.25, 0, 0.25], ["Au", "16m", 0, 0.1097, 0.3928], ["Au", "16m", 0, 0.1736, 0.1671]], "relaxed_in": "r²SCAN", "starting_structure": "a calculated one from the Alexandria database"}, "ground_state": {"method": "r²SCAN", "program": "our DFT code", "energy_above_hull_meV_per_atom": 35, "magnetic_order": "none"}, "notes_on_the_results": {"notes": ["Within 1.5 eV of the Fermi level the density of states, per eV and atom and averaged over about 0.1 eV, is highest (1.21) at the lower end of that range. Within 1.5 eV of the Fermi level it is lowest (0.24) at +0.60 eV.", "The rest of the states lies in shells that aren't named, such as most elements' outer s, or in no orbital, as between the atoms. At the Fermi level it is so large that the named shells are a poor description. Most metals' empty p shells aren't projected on, so their neighbours' counts and shares take in part of that weight."]}, "run_times": {"this_property": ["Our DFT code, r²SCAN single point with density of states, 2 runs (13 atoms, 8×8×8 k-mesh, 14×14×14 k-mesh for the density of states): 76 to 94 s each on 16 vCPUs (AMD EPYC).", "Of these, the runs added for the analysis of the shells (methods run: r²SCAN) used 20 vCPU-minutes.", "Of these, the runs added for the analysis of the Fermi level (methods run: r²SCAN) used 25 vCPU-minutes.", "A calculation may also rest on runs that weren't added for it."]}}